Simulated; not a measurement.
{"formula": "Ba6Te5", "space_group": "C2/m", "property": "electric field gradients and quadrupole couplings", "method": {"name": "r²SCAN+rVV10", "program": "dft", "known_error": "In our tests on 74 crystals, none a known magnet or with a U, 83 quadrupole couplings lay typically 10% from the measured ones, but small ones can be far off, and in four salts with nearly degenerate d orbitals Fe's Mössbauer splittings were mostly 1.6 to 3 times too large."}, "notes": ["The gradients are for atoms at rest. Vzz is the tensor's principal value of largest size. A coupling is the size of eQVzz/h, for the isotope's tabulated quadrupole moment Q (Stone, IAEA, INDC(NDS)-0833, 2021). A site's number counts its element's sites in the structure's order.", "Spin–orbit coupling is left out, which can move the gradients at and beside Te. In our tests it moved some heavy elements' by next to nothing, and Bi's in Bi₂Se₃ by over half.", "The gradients are those of the magnetic state, whose order, uneven filling of the orbitals or slight distortion can give a site a gradient or an asymmetry that the structure's symmetry forbids. Where it makes a site's atoms differ, the largest is given. An NQR line leaves out the hyperfine field of that order, which would split it."], "caution": "Some of these results are doubtful; see the notes after them.", "values": {"sites": {"Ba1": {"Vzz_1e21_V_per_m2": 6.96, "asymmetry": 0.01, "Vzz_axis": "towards a neighbouring Te", "isotope": "137Ba", "quadrupole_coupling_size_MHz": 39.7, "highest_NQR_line_MHz": 19.8}, "Ba2": {"Vzz_1e21_V_per_m2": 7.01, "asymmetry": 0.0, "Vzz_axis": "towards a neighbouring Te", "isotope": "137Ba", "quadrupole_coupling_size_MHz": 40.0, "highest_NQR_line_MHz": 20.0}, "Te1": {"Vzz_1e21_V_per_m2": 2.31, "asymmetry": 0.26}, "Te2": {"Vzz_1e21_V_per_m2": 1.51, "asymmetry": 0.68}, "Te3": {"Vzz_1e21_V_per_m2": -2.0, "asymmetry": 0.07}}}, "structure": {"cell": {"a": 8.535, "b": 14.782, "c": 8.534, "beta": 109.45}, "sites": [["Ba", "4i", 0.2459, 0, 0.7529], ["Ba", "8j", 0.2462, 0.1692, 0.247], ["Te", "2a", 0, 0, 0], ["Te", "4g", 0, 0.3342, 0], ["Te", "4h", 0, 0.1669, 0.5]], "relaxed_in": "r²SCAN+rVV10", "starting_structure": "a calculated one from the Alexandria database"}, "ground_state": {"method": "r²SCAN+rVV10", "program": "dft", "energy_above_hull_meV_per_atom": 42, "magnetic_order": "ferromagnetic", "kind_of_order_is_decided_in_this_method": false}, "notes_on_the_results": {"notes": ["At Te1, Te2 and Te3, a coarser mesh of k-points may change the gradient by up to a quarter, or by 0.04 × 10²¹ V/m² where it is small.", "The remaining notes are on the crystal's structure and ground state.", "The magnetic order is undecided, since no order with opposed spins was tried. DFT often gives a metal weak moments that the real one lacks, so this one's may not be real."]}, "run_times": {"this_property": ["r²SCAN+rVV10 single point with electric field gradients, 2 runs (11 atoms, spin-polarised): 1.7 min (192 k-points) and 4.0 min (448 k-points) on 16 vCPUs (AMD EPYC)."]}}